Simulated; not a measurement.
{"formula": "LaAu2Ge2", "space_group": "I4/mmm", "property": "sound speeds, the Debye temperature, and rough estimates of the thermal conductivity", "method": {"name": "Christoffel's equation for sound, starting from the crystal as relaxed in BEEF-vdW", "program": "VASP 6.6.1", "run_in": "BEEF-vdW", "by_quantity": ["Debye temperature, longitudinal speed of sound, transverse speed of sound: BEEF-vdW, from the elastic constants"], "in_general": "The elastic constants, from strained cells in the ground state's own method, give the speeds and the Debye temperature. Cahill's model gives the conductivity of a glass, and Slack's formula a rough one for the crystal, with no scattering calculated and the anharmonicity guessed from Poisson's ratio. In our test on 51 measured crystals, with r²SCAN's elastic constants, Slack's was typically off by a factor of 2.6, either way. The ground state's own program gives the stresses. Our own scripts fit the elastic constants to them, and apply the published formulas."}, "values": {"longitudinal_sound_speed_of_a_polycrystal_in_km/s": 3.42, "shear_sound_speed_of_a_polycrystal_in_km/s": 1.73, "Debye_mean_of_the_sound_speeds_in_km/s": 1.93, "highest_sound_speed_in_any_direction_in_km/s": 3.59, "lowest_sound_speed_in_any_direction_in_km/s": 1.44, "acoustic_impedance_of_a_polycrystal_in_MRayl": 35.2, "Debye_temperature_from_the_elastic_constants_in_K": 205, "least_lattice_thermal_conductivity_at_300_K_by_Cahill's_model_in_W/(m_K)": 0.47, "lattice_thermal_conductivity_at_300_K_by_Slack's_formula_in_W/(m_K)": null}, "structure": {"cell": {"a": 4.512, "c": 10.758}, "sites": [["La", "2a", 0, 0, 0], ["Au", "4d", 0, 0.5, 0.25], ["Ge", "4e", 0, 0, 0.3843]], "relaxed_in": "BEEF-vdW", "starting_structure": "a calculated one from the Alexandria database"}, "notes_on_the_results": {"notes": ["Sound, from the elastic constants by VASP's BEEF-vdW: in a polycrystal 3.42 km/s lengthwise and 1.73 in shear, from a bulk modulus of 79.4 GPa, a shear modulus of 30.8 GPa and a density of 10.28 g/cm³. Its acoustic impedance is 35.2 MRayl.", "The three waves' speeds in km/s are 3.43, 1.94 and 1.49 along a; 3.39, 1.94 and 1.94 along c. Over all directions they range from 1.44 to 3.59.", "Debye temperature: 205 K, from a mean speed of 1.93 km/s, which is over the single crystal's directions and weights the slowest waves most.", "Cahill's model gives 0.47 W/(m K) at 300 K for the conductivity that its lattice would have as a glass, which is roughly the least that it could have.", "In BEEF-vdW it is a metal, whose electrons carry and scatter heat, so Slack's estimate is left out."]}, "run_times": {"this_calculation": ["The learned potential PET-OMat, finite-difference Hessian to precondition DFT's relaxation, 4 runs (5 atoms): 10 to 20 s each on 4 vCPUs (Intel Xeon), summing to 55 s.", "VASP, BEEF-vdW relaxation in a fixed cell for the elastic constants, 4 runs (5 atoms, 15×15×15 k-mesh): from 13 min (2 steps) to 58 min (4 steps) on 16 vCPUs (AMD EPYC), summing to 2.2 h.", "Together these used 35 vCPU-hours."]}}